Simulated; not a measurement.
{"property": "binding energies and charge levels of a defect pair", "host": "zinc-blende CdTe", "formula": "CdTe", "space_group": "F-43m", "defect": "Na on a site of Cd next to a vacancy of Cd", "symbol": "Na_Cd–v_Cd", "method": "The defects' values and the gaps are calculated by DFT, and not measured. The main ones are the hybrid HSE06's, with r²SCAN's beside them where those were obtained. The program is the DFT code (and for some runs version 0.2.0), a plane-wave PAW code, at 420 eV, with one mean-value k-point in each supercell. In every functional the cell is held at r²SCAN's lattice, and the host's sites and the distances between them are r²SCAN's. At each charge r²SCAN relaxed many starts in the small cell (sites, bonds made or broken, spins and random moves), and the best of those in the main cell. HSE06 then relaxed the best few at the charges that might be stable, with further starts where a carrier might settle on one atom. Charged cells have Kumagai and Oba's correction (Phys. Rev. B 89, 195205), by our own code, with the static permittivity. Band edges are the perfect crystal's in the same functional, a hybrid's from a coarse mesh plus r²SCAN's change to a fine one, and they aren't shifted to the measured gap. As a check of the size, r²SCAN's lowest structures were relaxed again in the large cell. There is no spin–orbit coupling, dispersion term or vibrational energy. Each run's spin is collinear and fixed. Open shells with no net spin were tried only on dangling bonds in a covalent crystal, or where some moments had turned over by themselves. Holes on separate anions were mostly tried only with parallel spins, so their net spin is undecided.", "known_error": "Against 60 measured levels of pairs, most of them in Si and none a deep one in an oxide, this method's HSE06 missed by 0.09 eV on average and by at most 0.42, so close levels or spins may be in the wrong order, and 14 of the 60 came out metastable or at or beyond a band's edge. Against 18 measured binding energies HSE06 missed by 0.21 eV on average and by at most 0.74, nearly always binding too strongly. Other functionals' values weren't checked against measurements. Levels in wide-gap oxides and nitrides are probably less sure, since they move with the share of exact exchange. The large cell moved about 95% of r²SCAN's levels and bindings by 0.09 eV or less, though it tends to move a layered host's further. Searching 61 defects again, with three times the random moves, found a lower state in HSE06 for 5 of them, by 0.2 to 0.5 eV, and at 7 of 183 stable charges.", "definitions": "The two parts are nearest neighbours of their kinds of site, and an interstitial lies beside its partner or on an atom beside it. A binding energy is the separate parts' energy less the pair's, so it's positive where they attract. At a fixed charge the parts share it in the cheapest way that their counted states allow, which may leave a hole (h⁺) or an electron (e⁻) to the crystal. At a given Fermi level each has its own stable charge, and electrons come and go at that level. A neutral defect is the lowest of its neutral state and its charged ones with their carriers given to the crystal, at the band's edge or self-trapped. Each charge has the lowest sites, shape and spin that were found for it, so a level may join states on unlike sites. Levels are thermodynamic. Stable charges, structures and unlabelled values are HSE06's. A level at or just beyond an edge is of a localised state, and may lie inside the real gap, above all where HSE06's is too narrow. Another functional's values are for the same charges, from its own valence band, and may lie outside its own gap. They're left out where no such state was obtained in it, or its lowest isn't counted. A state isn't counted if a carrier has over 30% of its weight spread on the far half of the atoms, so shallow, hydrogen-like levels are missing, and such a donor or acceptor shows as charged across the gap. Nor is one in which the host breaks down at an extreme charge, by joining its anions with more holes than the parts bring or by further atoms leaving their sites, though most that have a milder charge's shape do count, as do most pairs with v_O at +2. Such states weren't searched in full. A state's energy is its cell's less the perfect cell's, with its electrons exchanged at the valence band's top and no reservoir for its atoms. Its nearest atoms are in Å from its middle. An atom's moment is the spin in its share of the cell, which can be a neighbour's dangling bond's. A small v is a vacancy.", "notes_with_values_in_HSE06_unless_they_name_another_method": ["Some of these results are doubtful; see the notes after them."], "band_gap_eV": {"HSE06": 1.51, "r2SCAN": 1.17}, "binding_energies": {"at_fixed_charge": [{"reaction": "Na_Cd(-1) + v_Cd(0) + h⁺ → Na_Cd–v_Cd(0)", "binding_eV": {"HSE06": 0.66}}, {"reaction": "Na_Cd(-1) + v_Cd(0) → Na_Cd–v_Cd(-1)", "binding_eV": {"HSE06": 0.52, "r2SCAN": 0.55, "r2SCAN_in_the_large_cell": 0.57}}, {"reaction": "Na_Cd(-1) + v_Cd(-2) → Na_Cd–v_Cd(-3)", "binding_eV": {"HSE06": -0.62, "r2SCAN": -0.6, "r2SCAN_in_the_large_cell": -0.61}}], "by_fermi_level_in_HSE06": [{"fermi_level": "the valence band's top", "reaction": "Na_Cd(-1) + v_Cd(0) → Na_Cd–v_Cd(0) + e⁻", "binding_eV": {"HSE06": 0.66}}, {"fermi_level": "mid-gap", "reaction": "Na_Cd(-1) + v_Cd(-2) → Na_Cd–v_Cd(-1) + 2 e⁻", "binding_eV": {"HSE06": 0.09}}, {"fermi_level": "the conduction band's bottom", "reaction": "Na_Cd(-1) + v_Cd(-2) → Na_Cd–v_Cd(-3)", "binding_eV": {"HSE06": -0.62}}], "between_neutral_defects_in_HSE06": {"binding_eV": {"HSE06": 0.66}, "with_their_carriers_in_the_crystal": ["Na_Cd(-1)"]}}, "stable_charges_in_HSE06": [0, -1, -3], "charge_transition_levels": [{"transition": "(0/-1)", "above_valence_band_eV": {"HSE06": 0.14}, "below_conduction_band_in_HSE06_eV": 1.38}, {"transition": "(-1/-3)", "above_valence_band_eV": {"HSE06": 1.11, "r2SCAN": 0.81, "r2SCAN_in_the_large_cell": 0.81}, "below_conduction_band_in_HSE06_eV": 0.4}], "levels_of_metastable_charges_between": [{"transition": "(-1/-2)", "above_valence_band_eV": {"HSE06": 1.14, "r2SCAN": 0.75, "r2SCAN_in_the_large_cell": 0.75}, "below_conduction_band_in_HSE06_eV": 0.38}, {"transition": "(-2/-3)", "above_valence_band_eV": {"HSE06": 1.08, "r2SCAN": 0.86, "r2SCAN_in_the_large_cell": 0.87}, "below_conduction_band_in_HSE06_eV": 0.43}], "parts_alone": {"Na_Cd": {"stable_charges_in_HSE06": [-1], "charge_transition_levels": []}, "v_Cd": {"stable_charges_in_HSE06": [0, -2], "charge_transition_levels": [{"transition": "(0/-2)", "above_valence_band_eV": {"HSE06": 0.54, "r2SCAN": 0.23, "r2SCAN_in_the_large_cell": 0.22}, "below_conduction_band_in_HSE06_eV": 0.97}], "levels_of_metastable_charges_between": [{"transition": "(0/-1)", "above_valence_band_eV": {"HSE06": 0.65, "r2SCAN": 0.14, "r2SCAN_in_the_large_cell": 0.12}, "below_conduction_band_in_HSE06_eV": 0.87}, {"transition": "(-1/-2)", "above_valence_band_eV": {"HSE06": 0.44, "r2SCAN": 0.32, "r2SCAN_in_the_large_cell": 0.32}, "below_conduction_band_in_HSE06_eV": 1.07}]}}, "states": [{"method": "HSE06", "charge": 0, "stable_for_fermi_levels_eV": [0.0, 0.14], "net_spin_μB": 1, "structure": "One Na lies between the sites, with 6 Te at 3.08 to 3.83 Å and 2 Cd at 3.39 Å. A 4-fold site of Cd is empty, 2.52 Å from the Na. A 4-fold site of Cd is empty, 2.52 Å from the Na. The two empty sites are 4.64 Å apart. Of the host's other atoms, these have drawn together: Te–Te from 4.64 to 2.77 Å. Of the host's other atoms, these have drawn apart: Cd–Te from 2.84 to 4.32 Å. Its largest moments, in μB, are 0.30 on Te.", "energy_eV": {"HSE06": 15032.933}, "of_which_Kumagai_Oba_correction_eV": 0, "nearest_atoms": ["Na 0.66 -0.01 0.00", "Te -2.07 2.62 -2.61", "Te -2.27 0.67 -0.66", "Te -1.84 -3.16 3.18", "Te 1.20 -0.06 3.16", "Te 1.21 -3.15 0.05", "Te 1.26 3.15 -0.01", "Te 1.27 0.01 -3.15", "Cd 2.95 1.76 1.77", "Cd 2.96 -1.77 -1.76", "Te 4.49 -0.02 0.02", "Cd 0.09 5.26 -5.25"], "next_state_found": {"method": "HSE06", "higher_by_eV": {"HSE06": 0.03}, "net_spin_μB": 1, "structure": "One Na lies 0.55 Å from a 4-fold site of Cd, with 4 Te at 2.98 to 3.25 Å. A 4-fold site of Cd is empty, 4.09 Å from the Na. Of the host's other atoms, these have drawn together: Te–Te from 4.64 to 2.77 Å. Of the host's other atoms, these have drawn apart: Cd–Te from 2.84 to 4.37 Å. Its largest moments, in μB, are 0.28 on Te and 0.25 on Te."}}, {"method": "HSE06", "charge": -1, "stable_for_fermi_levels_eV": [0.14, 1.11], "net_spin_μB": 0, "structure": "One Na lies between the sites, with 6 Te at 3.09 to 3.85 Å and 2 Cd at 3.42 Å. A 4-fold site of Cd is empty, 2.46 Å from the Na. A 4-fold site of Cd is empty, 2.57 Å from the Na. The two empty sites are 4.64 Å apart. Of the host's other atoms, these have drawn together: Te–Te from 4.64 to 2.77 Å. Of the host's other atoms, these have drawn apart: Cd–Te from 2.84 to 4.34 Å.", "energy_eV": {"HSE06": 15033.07}, "of_which_Kumagai_Oba_correction_eV": 0.184, "nearest_atoms": ["Na 0.65 -0.03 0.03", "Te -2.07 2.61 -2.61", "Te -2.27 0.66 -0.66", "Te -1.79 -3.06 3.06", "Te 1.26 0.00 3.14", "Te 1.26 -3.14 0.00", "Te 1.28 3.16 -0.03", "Te 1.28 0.03 -3.16", "Cd 2.98 -1.77 -1.78", "Cd 2.98 1.78 1.77", "Te 4.51 0.01 -0.01", "Cd 0.10 5.27 -5.27"], "next_state_found": {"method": "HSE06", "higher_by_eV": {"HSE06": 0.05}, "net_spin_μB": 0, "structure": "One Na lies 0.59 Å from a 4-fold site of Cd, with 4 Te at 2.98 to 3.24 Å. A 4-fold site of Cd is empty, 4.05 Å from the Na. Of the host's other atoms, these have drawn together: Te–Te from 4.64 to 2.77 Å. Of the host's other atoms, these have drawn apart: Te–Cd from 2.84 to 4.35 Å."}}, {"method": "HSE06", "charge": -2, "stable_for_fermi_levels_eV": null, "net_spin_μB": 1, "structure": "One Na lies 0.46 Å from a 4-fold site of Cd, with 4 Te at 3.00 to 3.11 Å. A 4-fold site of Cd is empty, 4.20 Å from the Na. Its largest moments, in μB, are 0.45 on Te and 0.28 on Te.", "energy_eV": {"HSE06": 15034.206}, "of_which_Kumagai_Oba_correction_eV": 0.539}, {"method": "HSE06", "charge": -3, "stable_for_fermi_levels_eV": [1.11, 1.51], "net_spin_μB": 0, "structure": "One Na lies 0.30 Å from a 4-fold site of Cd, with 4 Te at 2.93 to 3.02 Å. A 4-fold site of Cd is empty, 4.38 Å from the Na.", "energy_eV": {"HSE06": 15035.291}, "of_which_Kumagai_Oba_correction_eV": 1.092, "nearest_atoms": ["Na -1.55 1.55 -0.07", "Te 0.26 -0.26 -1.51", "Te 3.03 -0.04 1.58", "Te 0.04 -3.03 1.58", "Te 3.06 -3.06 -1.40", "Te -3.39 0.04 1.77", "Te -0.04 3.39 1.77", "Te -3.39 3.39 -1.59"], "next_state_found": {"method": "HSE06", "higher_by_eV": {"HSE06": 0.25}, "net_spin_μB": 0, "structure": "One Na lies between the sites, with 5 Te at 2.89 to 3.45 Å and 2 Cd at 3.48 Å. A 4-fold site of Cd is empty, 2.83 Å from the Na. A 4-fold site of Cd is empty, 2.15 Å from the Na. The two empty sites are 4.64 Å apart."}}], "search": {"charges_tried": [-5, -4, -3, -2, -1, 0, 1], "r2SCAN_relaxations_in_the_small_cell": 374, "r2SCAN_relaxations_in_the_main_cell": 36, "HSE06_relaxations": 28}, "host_crystal": {"lattice": "relaxed in r²SCAN", "primitive_cell_Å": ["3.2787 -3.2787 0.0000", "-3.2787 0.0000 -3.2787", "3.2787 3.2787 0.0000"], "atoms_Å": ["Cd 0.0000 0.0000 0.0000", "Te 1.6394 -1.6394 -1.6393"], "static_permittivity_in_r2SCAN_xx_yy_zz": [10.7, 10.7, 10.7], "supercells": {"small": {"atoms": 64, "nearest_image_Å": 13.1}, "main": {"atoms": 216, "nearest_image_Å": 19.7, "matrix": [[-3, -6, -3], [-3, 0, 3], [-3, 0, -3]], "k_point": [0.23, -0.23, -0.25]}, "large": {"atoms": 304, "nearest_image_Å": 24.1}}}, "notes_on_the_results": {"notes_with_values_in_HSE06_unless_they_name_another_method": ["Na_Cd–v_Cd(+1) has a state in which atoms of the host have joined or left their sites to take the further holes, which isn't counted. It would lie under the less positive charges for a Fermi level below 0.42 eV.", "For Na_Cd–v_Cd(+1), 2 of 3 relaxations in HSE06 gave no result, so a lower state may be missing.", "For Na_Cd(0), 2 of 3 relaxations in HSE06 gave no result, so a lower state may be missing.", "v_Cd(+2) has a state in which atoms of the host have joined or left their sites to take the further holes, which isn't counted. It would lie under the less positive charges for a Fermi level below 0.26 eV."]}, "run_times": ["search of many r²SCAN relaxations, four at a time, in the small cell, 12 runs (63 to 64 atoms): 2,531 to 4,879 s each on 16 vCPUs (AMD EPYC).", "r²SCAN relaxation, in the main cell, 37 runs: 7 to 29 s each on one H100.", "HSE06 band edges, in the primitive cell (2 atoms): 16 s on 32 vCPUs (AMD EPYC).", "r²SCAN band edges, in the primitive cell, 2 runs (2 atoms): 8 to 29 s each on 32 vCPUs (AMD EPYC).", "HSE06 relaxation, in the main cell, 27 runs: 29 to 173 s each on one H100.", "HSE06 relaxation, in the main cell, which ended unfinished, 2 runs: 239 to 245 s each on 16 vCPUs (AMD EPYC).", "HSE06 run in the DFT code that was repeated with more memory, which ended unfinished, 2 runs: 3,514 to 6,866 s each on 60 vCPUs (Intel Xeon).", "r²SCAN relaxation, in the large cell, 5 runs: 12 to 37 s each on one H100."]}